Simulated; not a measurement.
{"series": "Capture at the (0/-1) level of defects on a site of Mg in rock-salt MgO", "what_changes": "the atom that is put in", "about": "These values are gathered from the members' own records, and the series may have further members that aren't given here. A pair of members is compared in the methods that have both. The methods disagree on it if two put it in opposite orders, each by more than any stated margin, and it's otherwise too close to tell if one is within that margin. Signs are counted likewise. A percentage is null where the mean size is within the margin. Agreement between methods doesn't show that they're right.", "quantities": [{"quantity": "the level above the valence band, in eV", "methods_and_checks": ["DFT, in supercells of 120 to 224 sites, with the screened hybrid HSE06, r²SCAN with 1/ε∞ of exact exchange (DD-r²SCAN), the middle-range hybrid HISS and plain r²SCAN. Each has its own band edges and its own curves, along the line between the two charges' minima. A small v is a vacancy. HSE06's levels passed their lab check, missing 55 measured ones, mostly in Si, Ge and GaN, by 0.13 eV on average (10% of the gap), while HISS's and r²SCAN's failed it. HSE06's differences within a host missed by 0.14 eV, nearly their own mean size, its only three in oxides were about 0.4 eV too shallow, and no gate oxide or silicon nitride was checked."], "members": [{"member": "v_Mg", "note": "Its own record has further notes.", "HSE06": 0.76, "HISS": 1.3, "r²SCAN": 0.29}, {"member": "Li_Mg", "DD-r²SCAN": 1.43, "HISS": 0.84}, {"member": "B_Mg", "note": "Its own record has further notes.", "HSE06": 6.21, "DD-r²SCAN": 7.47, "HISS": 7.02, "r²SCAN": 5.43}, {"member": "Na_Mg", "HSE06": 0.28}, {"member": "Fe_Mg", "HSE06": 6.0, "DD-r²SCAN": 7.47, "HISS": 6.68, "r²SCAN": 5.07}, {"member": "Co_Mg", "HSE06": 5.07, "DD-r²SCAN": 6.5, "HISS": 5.71, "r²SCAN": 4.08}, {"member": "Ni_Mg", "HSE06": 5.49, "DD-r²SCAN": 7.13, "HISS": 6.07, "r²SCAN": 4.87}, {"member": "Cu_Mg", "HSE06": 3.8, "DD-r²SCAN": 5.23, "HISS": 4.38, "r²SCAN": 3.1}, {"member": "Ga_Mg", "note": "0 is never the stable charge.", "HSE06": 5.45, "DD-r²SCAN": 6.76, "HISS": 6.19, "r²SCAN": 4.72}, {"member": "Tc_Mg", "note": "Its own record has further notes.", "HSE06": 5.22, "DD-r²SCAN": 6.44, "HISS": 5.97, "r²SCAN": 4.49}, {"member": "Rh_Mg", "note": "Its own record has further notes.", "HSE06": 4.44, "DD-r²SCAN": 5.3, "HISS": 5.05, "r²SCAN": 3.68}, {"member": "Pd_Mg", "HSE06": 4.25, "DD-r²SCAN": 5.46, "HISS": 4.88, "r²SCAN": 3.68}, {"member": "Ag_Mg", "HSE06": 2.64, "DD-r²SCAN": 3.64, "HISS": 3.19, "r²SCAN": 2.08}, {"member": "Re_Mg", "note": "Its own record has further notes.", "HSE06": 5.51, "DD-r²SCAN": 6.75, "HISS": 6.32, "r²SCAN": 4.75}, {"member": "Os_Mg", "HSE06": 6.48, "DD-r²SCAN": 7.59, "HISS": 7.29, "r²SCAN": 5.65}, {"member": "Pt_Mg", "HSE06": 4.8, "DD-r²SCAN": 6.03, "HISS": 5.55, "r²SCAN": 4.14}, {"member": "Au_Mg", "HSE06": 3.42, "DD-r²SCAN": 4.52, "HISS": 4.11, "r²SCAN": 2.77}, {"member": "Hg_Mg", "HSE06": 5.65, "DD-r²SCAN": 6.88, "HISS": 6.5, "r²SCAN": 4.8}]}, {"quantity": "the mean of the two charges' relaxation energies, in eV", "methods_and_checks": ["DFT, in supercells of 120 to 224 sites, with the screened hybrid HSE06, r²SCAN with 1/ε∞ of exact exchange (DD-r²SCAN), the middle-range hybrid HISS and plain r²SCAN. Each has its own band edges and its own curves, along the line between the two charges' minima. A small v is a vacancy. These missed their lab check: 20 in HSE06, mostly in GaN, were too large by 0.17 eV on average (53% of their mean), as an offset and not a factor, though changes within a host were good to 28%."], "members": [{"member": "v_Mg", "note": "Its own record has further notes. HSE06's and r²SCAN's rest on an extended curve.", "HSE06": 1.14, "r²SCAN": 0.5}, {"member": "Li_Mg", "note": "HSE06's, DD-r²SCAN's and HISS's rest on an extended curve.", "HSE06": 0.99, "DD-r²SCAN": 1.44, "HISS": 1.4}, {"member": "B_Mg", "note": "Its own record has further notes. HSE06's and r²SCAN's rest on an extended curve.", "HSE06": 2.25, "DD-r²SCAN": 2.58, "HISS": 2.58}, {"member": "Na_Mg", "note": "HSE06's, DD-r²SCAN's and HISS's rest on an extended curve.", "DD-r²SCAN": 1.39, "HISS": 1.34}, {"member": "Fe_Mg", "note": "r²SCAN's rests on an extended curve.", "HSE06": 1.24, "r²SCAN": 1.17}, {"member": "Co_Mg", "DD-r²SCAN": 1.28, "HISS": 1.28, "r²SCAN": 1.17}, {"member": "Ni_Mg", "note": "r²SCAN's rests on an extended curve.", "HSE06": 1.4, "DD-r²SCAN": 1.47, "HISS": 1.48}, {"member": "Cu_Mg", "DD-r²SCAN": 1.49, "HISS": 1.51, "r²SCAN": 1.3}, {"member": "Ga_Mg", "note": "0 is never the stable charge.", "HSE06": 1.38, "HISS": 1.58}, {"member": "Tc_Mg", "note": "Its own record has further notes.", "HSE06": 1.19, "DD-r²SCAN": 1.25, "HISS": 1.25, "r²SCAN": 1.15}, {"member": "Rh_Mg", "note": "Its own record has further notes.", "HSE06": 1.58, "DD-r²SCAN": 1.68, "HISS": 1.69, "r²SCAN": 1.48}, {"member": "Pd_Mg", "HSE06": 1.36, "DD-r²SCAN": 1.45, "HISS": 1.46, "r²SCAN": 1.3}, {"member": "Ag_Mg", "HSE06": 1.28, "DD-r²SCAN": 1.39}, {"member": "Re_Mg", "note": "Its own record has further notes.", "HSE06": 1.19, "DD-r²SCAN": 1.24, "HISS": 1.24, "r²SCAN": 1.15}, {"member": "Os_Mg", "note": "HSE06's, DD-r²SCAN's, HISS's and r²SCAN's rest on an extended curve.", "HSE06": 1.82, "DD-r²SCAN": 1.96, "HISS": 1.95, "r²SCAN": 1.68}, {"member": "Pt_Mg", "HSE06": 1.49, "DD-r²SCAN": 1.58, "HISS": 1.58, "r²SCAN": 1.45}, {"member": "Au_Mg", "HSE06": 1.37, "DD-r²SCAN": 1.48, "HISS": 1.5, "r²SCAN": 1.28}, {"member": "Hg_Mg", "HSE06": 1.19, "DD-r²SCAN": 1.34, "HISS": 1.36}]}, {"quantity": "the classical barrier to capturing an electron, in eV, where the level is in the gap and the curves give one under 2.5", "methods_and_checks": ["DFT, in supercells of 120 to 224 sites, with the screened hybrid HSE06, r²SCAN with 1/ε∞ of exact exchange (DD-r²SCAN), the middle-range hybrid HISS and plain r²SCAN. Each has its own band edges and its own curves, along the line between the two charges' minima. A small v is a vacancy. These missed their lab check: half of 16 in HSE06 were 0.12 to 2.3 eV where the measured activation energy is under 0.09, so a high one doesn't show that the real capture is slow."], "members": [{"member": "v_Mg", "note": "Its own record has further notes. HSE06's is over 2.5."}, {"member": "Li_Mg", "note": "HSE06's is over 2.5."}, {"member": "B_Mg", "note": "Its own record has further notes."}, {"member": "Na_Mg", "note": "HSE06's is over 2.5."}, {"member": "Fe_Mg", "note": "r²SCAN's rests on an extended curve.", "DD-r²SCAN": 0.0, "HISS": 0.01, "r²SCAN": 0.06}, {"member": "Co_Mg", "HSE06": 0.01, "r²SCAN": 0.05}, {"member": "Ni_Mg", "note": "r²SCAN's rests on an extended curve.", "HSE06": 0.02, "DD-r²SCAN": 0.0, "HISS": 0.01, "r²SCAN": 0.05}, {"member": "Cu_Mg"}, {"member": "Ga_Mg", "note": "0 is never the stable charge. DD-r²SCAN's rests on an extended curve.", "HSE06": 0.01, "DD-r²SCAN": 0.02, "HISS": 0.0, "r²SCAN": 0.02}, {"member": "Tc_Mg", "note": "Its own record has further notes.", "HSE06": 0.0, "HISS": 0.07, "r²SCAN": 0.0}, {"member": "Rh_Mg", "note": "Its own record has further notes.", "HSE06": 0.03, "r²SCAN": 0.03}, {"member": "Pd_Mg", "note": "HSE06's, DD-r²SCAN's, HISS's and r²SCAN's rest on an extended curve."}, {"member": "Ag_Mg"}, {"member": "Re_Mg", "note": "Its own record has further notes.", "HSE06": 0.01, "DD-r²SCAN": 0.08, "HISS": 0.01, "r²SCAN": 0.01}, {"member": "Os_Mg", "note": "HSE06's and r²SCAN's rest on an extended curve."}, {"member": "Pt_Mg", "note": "HSE06's, DD-r²SCAN's, HISS's and r²SCAN's rest on an extended curve.", "HSE06": 0.01, "HISS": 0.08, "r²SCAN": 0.0}, {"member": "Au_Mg"}, {"member": "Hg_Mg", "note": "DD-r²SCAN's rests on an extended curve.", "HSE06": 0.02, "DD-r²SCAN": 0.04, "HISS": 0.0, "r²SCAN": 0.01}]}, {"quantity": "the classical barrier to capturing a hole, in eV, where the level is in the gap and the curves give one under 2.5", "methods_and_checks": ["DFT, in supercells of 120 to 224 sites, with the screened hybrid HSE06, r²SCAN with 1/ε∞ of exact exchange (DD-r²SCAN), the middle-range hybrid HISS and plain r²SCAN. Each has its own band edges and its own curves, along the line between the two charges' minima. A small v is a vacancy. These missed their lab check: half of 16 in HSE06 were 0.12 to 2.3 eV where the measured activation energy is under 0.09, so a high one doesn't show that the real capture is slow."], "members": [{"member": "v_Mg", "note": "Its own record has further notes. HSE06's, DD-r²SCAN's, HISS's and r²SCAN's rest on an extended curve.", "HSE06": 0.03, "DD-r²SCAN": 0.05, "HISS": 0.01, "r²SCAN": 0.02}, {"member": "Li_Mg", "note": "HSE06's, DD-r²SCAN's and HISS's rest on an extended curve.", "HSE06": 0.06, "DD-r²SCAN": 0.0, "HISS": 0.04}, {"member": "B_Mg", "note": "Its own record has further notes. HSE06's is not found, as the level stops moving."}, {"member": "Na_Mg", "note": "HSE06's, DD-r²SCAN's and HISS's rest on an extended curve.", "DD-r²SCAN": 0.0, "HISS": 0.06}, {"member": "Fe_Mg", "note": "HSE06's is over 2.5."}, {"member": "Co_Mg", "note": "HSE06's is over 2.5."}, {"member": "Ni_Mg", "note": "HSE06's is over 2.5."}, {"member": "Cu_Mg", "note": "HSE06's, HISS's and r²SCAN's rest on an extended curve."}, {"member": "Ga_Mg", "note": "0 is never the stable charge. HSE06's is over 2.5."}, {"member": "Tc_Mg", "note": "Its own record has further notes. HSE06's is over 2.5. r²SCAN's rests on an extended curve."}, {"member": "Rh_Mg", "note": "Its own record has further notes. HSE06's, DD-r²SCAN's, HISS's and r²SCAN's rest on an extended curve."}, {"member": "Pd_Mg"}, {"member": "Ag_Mg", "note": "HSE06's, DD-r²SCAN's, HISS's and r²SCAN's rest on an extended curve."}, {"member": "Re_Mg", "note": "Its own record has further notes. HSE06's is over 2.5."}, {"member": "Os_Mg", "note": "HSE06's is over 2.5."}, {"member": "Pt_Mg"}, {"member": "Au_Mg", "note": "HSE06's, DD-r²SCAN's, HISS's and r²SCAN's rest on an extended curve."}, {"member": "Hg_Mg", "note": "HSE06's is over 2.5."}]}]}